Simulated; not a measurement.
{"formula": "ZrMoP", "space_group": "P-62m", "property": "plasma frequency and Fermi velocity", "method": {"name": "r²SCAN", "program": "The DFT code and BoltzTraP2 26.3.1", "known_error": "In our tests on 28 metals, its plasma frequencies missed the measured ones by 13% in the median and were mostly too high, most of all in the magnets Fe and FeSn, at 1.7 and 2.6 times the measured."}, "notes": ["BoltzTraP2 interpolated the bands from 294 irreducible k-points. The sums over the Fermi surface are at 300 K, without spin–orbit coupling. The plasma frequency is Drude's, unscreened. All electrons are taken to have one mean free path λ, which isn't calculated. Correlations that make electrons heavier are left out."], "values": {"plasma_frequency_eV": 2.33, "rms_fermi_velocity_1e5_m_per_s": 2.94, "resistivity_times_mean_free_path_1e-16_ohm_m2": 28.9, "lowest_plasma_frequency_eV": 1.91, "highest_plasma_frequency_eV": 2.99, "resistivity_times_mean_free_path_along_best_axis_1e-16_ohm_m2": 18.0, "resistivity_times_mean_free_path_along_worst_axis_1e-16_ohm_m2": 41.4}, "structure": {"cell": {"a": 6.935, "c": 3.448}, "sites": [["Zr", "3f", 0.4035, 0, 0], ["Mo", "3g", 0.7485, 0, 0.5], ["P", "1a", 0, 0, 0], ["P", "2d", "1/3", "2/3", 0.5]], "relaxed_in": "r²SCAN", "starting_structure": "a calculated one from the Materials Project"}, "ground_state": {"method": "r²SCAN", "program": "dft", "energy_above_hull_meV_per_atom": 0, "magnetic_order": "none"}, "notes_on_the_results": {"notes": ["The plasma frequency is 1.91 eV in the ab plane and 2.99 along c, with a root mean square of 2.33.", "The resistivity times λ is 41.4 × 10⁻¹⁶ Ω m² in the ab plane and 18.0 along c, with a harmonic mean of 28.9."]}, "run_times": {"this_property": ["r²SCAN single point with band energies, 2 runs (9 atoms, 432 k-points): 12 s (bands at 64 k-points) and 18 s (bands at 140 k-points) on 4 vCPUs (AMD EPYC).", "r²SCAN single point with band energies, 3 runs (9 atoms, 432 k-points): from 13 s to 26 s (both of those: bands at 320 k-points) on 16 vCPUs (AMD EPYC), summing to 52 s.", "BoltzTraP2, band interpolation and Boltzmann transport, 3 runs (9 atoms): from 2 s (5 bands, 64 irreducible k-points) to 2 s (6 bands, 294 irreducible k-points) on 4 vCPUs (AMD EPYC), summing to 6 s.", "Together these used 16 vCPU-minutes."]}}